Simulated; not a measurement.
{"formula": "Li2W2O7", "space_group": "P-1", "property": "electronic permittivity and Born charges", "method": {"name": "HSE06 perturbation theory, with the ions held, on the structure from r²SCAN", "program": "dft", "known_error": "In our tests of HSE06 on 19 crystals without moments, the electronic permittivity was typically 2% from the measured one, and at worst 35% too low."}, "notes": ["The indices and the reflectance, at normal incidence, hold well below the gap and above the vibrations, and the polarisability is by Clausius and Mossotti's relation. A single permittivity is a mean over directions, and the single index and the reflectance follow from the mean electronic permittivity. The principal indices are listed lowest first, and the birefringence is their spread.", "Tensors have x along a and y in the plane of a and b, and a Born tensor is that of the atom at its site's listed position, with a row for each direction of the field. An element's sites are numbered in the structure's order.", "The structure's stability wasn't tested in HSE06.", "The values leave out spin–orbit coupling.", "The remaining notes are on the crystal's structure and ground state.", "In a wide-gap oxide of Ti, V, Nb, Ta, Mo or W, the gap in r²SCAN is typically 0 to 15% below the measured edge of absorption, by our tests."], "values": {"electronic_permittivity": 3.34, "refractive_index": 1.83, "principal_refractive_indices": [1.723, 1.845, 1.911], "birefringence": 0.188, "reflectance_below_the_gap": 0.086, "electronic_polarisability_Å3_per_formula_unit": 14.2, "electronic_permittivity_tensor": [[3.62, 0.1, -0.04], [0.1, 3.01, -0.12], [-0.04, -0.12, 3.39]], "born_charges_e": [{"site": "Li1", "mean": 1.3, "tensor": [[1.14, -0.09, 0.13], [0.18, 1.55, 0.08], [-0.2, -0.08, 1.21]]}, {"site": "Li2", "mean": 1.26, "tensor": [[1.08, -0.02, -0.17], [-0.08, 1.4, 0.12], [0.11, 0.21, 1.31]]}, {"site": "W1", "mean": 5.22, "tensor": [[5.76, 0.68, 0.12], [0.22, 4.13, -0.48], [-0.73, 0.15, 5.76]]}, {"site": "W2", "mean": 5.25, "tensor": [[6.62, 0.41, -0.29], [0.35, 4.03, -0.21], [0.49, -0.94, 5.1]]}, {"site": "O1", "mean": -2.1, "tensor": [[-2.93, 1.22, -0.81], [0.98, -1.33, 0.45], [-0.62, 0.48, -2.03]]}, {"site": "O2", "mean": -1.6, "tensor": [[-1.06, -0.84, 0.06], [-0.7, -2.76, 0.19], [0.1, -0.07, -0.97]]}, {"site": "O3", "mean": -1.72, "tensor": [[-1.64, -0.89, -0.14], [-0.86, -2.63, 0.06], [0.09, 0.66, -0.88]]}, {"site": "O4", "mean": -2.21, "tensor": [[-1.84, 0.39, -0.5], [0.35, -0.85, -0.27], [-0.36, -0.45, -3.95]]}, {"site": "O5", "mean": -1.87, "tensor": [[-2.95, -0.34, 1.11], [-0.3, -1.29, 0.24], [0.94, 0.34, -1.36]]}, {"site": "O6", "mean": -1.67, "tensor": [[-1.19, -0.13, -0.5], [-0.03, -0.95, -0.09], [-0.73, -0.17, -2.85]]}, {"site": "O7", "mean": -1.88, "tensor": [[-2.98, -0.39, 1.01], [-0.12, -1.31, -0.09], [0.91, -0.12, -1.34]]}]}, "structure": {"cell": {"a": 5.06, "b": 7.05, "c": 8.33, "alpha": 69.66, "beta": 77.45, "gamma": 84.83}, "sites": [["Li", "2i", 0.1409, 0.5024, 0.2667], ["Li", "2i", 0.3094, 0.2393, 0.9046], ["W", "2i", 0.1873, 0.9508, 0.3354], ["W", "2i", 0.3017, 0.7465, 0.822], ["O", "2i", 0.0497, 0.1065, 0.1323], ["O", "2i", 0.0798, 0.7119, 0.3679], ["O", "2i", 0.1789, 0.5216, 0.8201], ["O", "2i", 0.1801, 0.9144, 0.5749], ["O", "2i", 0.353, 0.2523, 0.2999], ["O", "2i", 0.3554, 0.6868, 0.0362], ["O", "2i", 0.4608, 0.0622, 0.766]], "relaxed_in": "r²SCAN", "starting_structure": "a measured one from the Crystallography Open Database"}, "ground_state": {"method": "r²SCAN", "program": "dft", "energy_above_hull_meV_per_atom": 0, "magnetic_order": "none"}, "run_times": {"this_property": ["HSE06 single point (22 atoms, 12 k-points): 13 s on 16 vCPUs (Intel Xeon).", "HSE06 DFPT permittivity and Born charges with their ground state (22 atoms, 12 k-points, further k-points of its own for the field's response): 2.2 min on 16 vCPUs (Intel Xeon).", "Together these used 39 vCPU-minutes."]}}